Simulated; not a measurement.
{"formula": "BaRhPdBi2", "space_group": "P2_1/m", "property": "relaxed structure and formation energy", "method": {"name": "r²SCAN+rVV10", "program": "dft"}, "notes": ["A learned potential took the relaxation's first steps, and DFT finished it. No distortion of lower symmetry was looked for, except any that an order of spins or orbitals brings, so the crystal may be unstable against one.", "The values with spin–orbit coupling rest on a further run, with no atom moved. All the others leave it out. In our tests on four compounds of Pb, formation energies lay 0.12 eV per atom below measured enthalpies on average without the coupling, and 0.03 below with it.", "The hull is built from a list of measured and predicted phases of these elements, in the same method. Most of those were relaxed by a learned potential and then loosely by DFT, which in a few left the potential's cell as it was.", "In our tests the cohesive energies of 22 transition metals missed by 0.4 eV per atom on average, and a compound carries its elements' errors in proportion.", "Without spin–orbit coupling, which lowers free atoms of Tl, Pb, Bi and Po, the cohesive energy is too high.", "The states at the Fermi level are averaged over about 0.1 eV.", "A label such as Bi1 counts that element's sites, in the structure's order.", "Our list of phases has no other structure of this formula, so none was compared."], "structure": {"cell": {"a": 4.92, "b": 4.872, "c": 10.545, "beta": 91.39}, "sites": [["Ba", "2e", 0.24, 0.25, 0.2451], ["Rh", "2e", 0.2571, 0.25, 0.6184], ["Pd", "2e", 0.8034, 0.25, 0.0012], ["Bi", "2e", 0.2861, 0.25, 0.8748], ["Bi", "2e", 0.7516, 0.25, 0.5006]], "relaxed_in": "r²SCAN+rVV10", "before_relaxation": {"source": "a calculated one, made by putting other elements into a structure from the Materials Project or the Crystallography Open Database and relaxing it with the learned potential PET-OMat", "space_group": "P2_1/m", "cell": {"a": 5.006, "b": 4.942, "c": 10.669, "beta": 91.39}, "sites": [["Ba", "2e", 0.2388, 0.25, 0.2436], ["Rh", "2e", 0.2566, 0.25, 0.6187], ["Pd", "2e", 0.8056, 0.25, 0.0012], ["Bi", "2e", 0.2879, 0.25, 0.8753], ["Bi", "2e", 0.7513, 0.25, 0.501]]}}, "values": {"formation_energy_eV_per_atom": -0.624, "energy_above_hull_meV_per_atom": 0, "cohesive_energy_eV_per_atom": 4.14, "band_gap_eV": 0.0, "states_at_fermi_level_per_eV_per_atom": 0.61, "unenhanced_sommerfeld_coefficient_mJ_per_K2_per_mol_of_atoms": 1.43, "density_g_per_cm3": 10.05, "volume_Å3_per_atom": 25.27, "magnetic_order": "none", "formation_energy_with_spin_orbit_eV_per_atom": -0.586, "band_gap_with_spin_orbit_eV": 0.0, "states_at_fermi_level_with_spin_orbit_per_eV_per_atom": 0.6, "dimensions_of_bonding": 3, "is_polar": false, "nearest_neighbours_Å": {"Rh–Bi": 2.7, "Pd–Bi": 2.75, "Ba–Pd": 3.31}, "neighbours": {"Ba": "4 Pd (1 at 3.31, 2 at 3.56 and 1 at 3.83 Å), 8 Bi at 3.62 to 3.75 Å and 4 Rh (2 at 3.74 and 2 at 3.76 Å) [1 more Bi at 3.92 Å]", "Rh": "5 Bi at 2.70 to 2.76 Å and 4 Ba (2 at 3.74 and 2 at 3.76 Å)", "Pd": "4 Bi (1 at 2.75, 2 at 2.80 and 1 at 2.84 Å), 2 Pd at 3.11 Å and 4 Ba (1 at 3.31, 2 at 3.56 and 1 at 3.83 Å)", "Bi1": "1 Rh at 2.70 Å, 4 Pd (1 at 2.75, 2 at 2.80 and 1 at 2.84 Å) and 4 Ba (2 at 3.62 and 2 at 3.75 Å) [1 more Ba at 3.92 Å]", "Bi2": "4 Rh (2 at 2.74, 1 at 2.75 and 1 at 2.76 Å), 4 Bi (2 at 3.45 and 2 at 3.47 Å) and 4 Ba (2 at 3.62, 1 at 3.64 and 1 at 3.65 Å)"}, "lowest_mixture_of_other_formulas": [{"formula": "BaPd2Bi2", "space_group": "P2_1/m", "share_of_atoms": 0.5, "formation_energy_eV_per_atom": -0.706, "structure_is_from": "the Materials Project"}, {"formula": "BaRhBi2", "space_group": "Cmcm", "share_of_atoms": 0.4, "formation_energy_eV_per_atom": -0.675, "structure_is_from": "Alexandria"}, {"formula": "Rh", "share_of_atoms": 0.1}], "energy_above_that_mixture_meV_per_atom": -1}, "notes_on_the_results": {"notes": ["The formation energy is relative to bcc Ba, fcc Rh, fcc Pd (ferromagnetic in r²SCAN+rVV10, unlike the real metal; the moments lower that metal by about 10 meV per Pd atom) and rhombohedral Bi.", "No lower state came from starting with parallel or opposed spins."], "on_the_method": {"known_error": "On compounds with a large volume per atom in our tests, it missed measured formation enthalpies by 0.06 eV per atom and volumes by 1.7% on average. Its competing phases and elements may have used any of our builds. Put on one zero, their energies agreed within 0.13 meV per atom in nine of ten, but about one magnetic run in fifty ended in another state."}}, "run_times": {"relaxation_and_ground_state": ["The learned potential PET-MAD, first guess at the structure, which DFT may not use (10 atoms): 12 s on 4 vCPUs (Intel Xeon).", "r²SCAN+rVV10 single point, 4 runs (10 atoms): from 7 s (128 k-points, light settings) to 16 s (147 k-points, light settings) on 4 vCPUs (AMD EPYC), summing to 46 s.", "r²SCAN+rVV10 single point, 9 runs: from 9 s (10 atoms, 147 k-points, spin-polarised, light settings) to 29 s (20 atoms, 64 k-points, spin-polarised, light settings) on 16 vCPUs (AMD EPYC), summing to 2.6 min.", "r²SCAN+rVV10 relaxation (10 atoms, 144 k-points, 5 steps): 14 s on 16 vCPUs (AMD EPYC).", "r²SCAN+rVV10 single point with band energies (10 atoms, 180 k-points, bands at 232 k-points): 15 s on 16 vCPUs (AMD EPYC).", "r²SCAN+rVV10 single point with density of states (10 atoms, 72 k-points, 576-point k-mesh for the density of states): 16 s on 16 vCPUs (AMD EPYC).", "r²SCAN+rVV10+SOC single point with density of states (10 atoms, 72 k-points, 576-point k-mesh for the density of states): 52 s on 16 vCPUs (AMD EPYC).", "Together these used 71 vCPU-minutes."]}}